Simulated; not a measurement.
{"formula": "Hg2ZnS3", "space_group": "Cmc2_1", "property": "point defect", "of": {"defect": "F on S's site", "site": ["S", "4a", 0, 0.3579, 0.8524]}, "method": {"name": "HSE06 supercell at one k-point, with the atoms held where r²SCAN left them after a search in PBEsol, and corrected for its size", "program": "VASP 6.6.1, with our DFT code for the band gap and the permittivities, and pydefect 0.10.1 for the correction", "known_error": "Twenty donors' levels were 0.13 eV from measured ones on average, but the eight deeper than 0.1 eV were 0.3 off and the worst 1.2."}, "notes": ["Charges from +1 to −1 were calculated, in a supercell of 48 atoms whose images lie 9.7 Å apart. There, at one mean-value k-point, away from Γ, VASP relaxed twelve defect structures with PBEsol, and then, with r²SCAN, the best at each charge that the defect held. A relaxation stops, often at its first step in the second functional, once it is predicted to gain under 4 meV more in the first or 8 meV in the second, and that gain is counted. One that runs out of steps may have up to 50 meV left. The size correction (after Kumagai and Oba) uses a static permittivity of 15.1 to 16.4 by axis. Of two sites it is on the one that is lowest at a charge of +1, by 0.06 eV in PBEsol. Its other charges were started only there, and on another site its levels may differ.", "Only the nearest neighbours are listed, so longer bonds may be left out.", "A shallow level's depth isn't the hybrid's own, since the model takes its mass and permittivity from the study in r²SCAN."], "caution": "The crystal's structure or ground state is in some doubt; see the notes after the results.", "structure": {"cell": {"a": 12.163, "b": 7.035, "c": 6.626}, "sites": [["Hg", "8b", 0.1621, 0.1712, 0], ["Zn", "4a", 0, 0.3397, 0.4985], ["S", "4a", 0, 0.3579, 0.8524], ["S", "8b", 0.1558, 0.1774, 0.3876]], "relaxed_in": "r²SCAN", "starting_structure": "a calculated one from the Alexandria database"}, "values": {"host_band_gap_eV": 1.26, "stable_charges": [1, 0], "transition_levels": [{"charges": "+1/0", "above_valence_band_eV": 1.26, "below_conduction_band_eV": 0.0, "kind": "shallow donor"}]}, "ground_state": {"method": "r²SCAN", "program": "our DFT code", "energy_above_hull_meV_per_atom": 27, "magnetic_order": "none"}, "notes_on_the_results": {"notes": ["VASP then ran HSE06 on four of the defect's structures and on the perfect cell, with the atoms held. Those are the states that were stable in r²SCAN or might become so, and the hybrid hasn't tested any other charge. The valence-band top is the perfect cell's highest level, moved by r²SCAN's step from its k-point to the true top, and the gap of 1.3 eV is HSE06's by our DFT code. These values leave out spin–orbit coupling, which narrows the ground state's gap by 0.02 eV.", "As the Fermi level rises through the gap, the defect's charge goes from +1 to 0. (+1/0) is shallow: no deeper state of its electron was found, and a hydrogen-like model with a calculated band mass of 0.11 free-electron masses binds it by under 0.01 eV. No negative state was found to be stable in the gap (though the crossing (+1/−1) lies only 0.26 eV inside the conduction band).", "Counting from the valence-band top, the study from r²SCAN's energies, in the same gap, has (+1/0) shallow, under 0.01 eV from the conduction-band bottom by a hydrogen-like model.", "At a charge of +1, it has 2 Zn at 2.00 Å, where S had 2 Zn at 2.34 Å and 2 Hg at 2.56 Å (of which 2 Hg are now 3.48 to 3.52 Å away), and lies 0.6 Å off the site.", "The remaining notes are on the crystal's structure and ground state.", "Without spin–orbit coupling, a narrow gap in r²SCAN of a compound of Sb, Te, Hg or Tl can be too wide as well as too narrow."]}, "run_times": {"this_property": ["Our DFT code, r²SCAN single point (12 atoms, 36 k-points): 11 s on 4 vCPUs (AMD EPYC).", "Our DFT code, HSE06 single point (12 atoms, 64 k-points): 1.7 min on 16 vCPUs (AMD EPYC).", "Our DFT code, r²SCAN single point with band energies (12 atoms, 64 k-points, bands at 4 k-points): 15 s on 4 vCPUs (AMD EPYC).", "Our DFT code, r²SCAN DFPT Γ-point phonons, permittivity and Born charges with their ground state (12 atoms, 126 k-points, further k-points of its own for the field's response): 1.8 min on 16 vCPUs (AMD EPYC).", "pydefect, finite-size charge corrections, 13 runs: 2 to 3 s each on 4 vCPUs, summing to 29 s.", "Its runs, timed or not, include those on the perfect crystal, and the semilocal search for the defect's structures."]}}